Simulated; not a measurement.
{"formula": "MgHfCl6", "space_group": "P-31c", "property": "effective masses", "method": {"name": "r²SCAN+rVV10 without spin–orbit coupling or phonons, as the bare bands' conductivity masses, averaged over each edge's carriers at 300 K", "program": "The DFT code and BoltzTraP2 26.3.1"}, "notes": ["A carrier's mass is the harmonic mean over directions.", "The distance to the next band is the least at one k-point, among the states within 0.1 eV of the edge.", "Coordinates of k are in the reciprocal axes of the conventional cell.", "The remaining notes are on the crystal's structure and ground state.", "The gap of a halide in r²SCAN+rVV10 is typically 25 to 35% too narrow, by our tests."], "caution": "Some of these results are doubtful; see the notes after them.", "structure": {"cell": {"a": 6.299, "c": 11.703}, "sites": [["Mg", "2a", 0, 0, 0.25], ["Hf", "2c", "1/3", "2/3", 0.25], ["Cl", "12i", 0.0238, 0.3383, 0.1298]], "relaxed_in": "r²SCAN+rVV10", "starting_structure": "a calculated one, made by putting other elements into a structure from the Materials Project or the Crystallography Open Database and relaxing it with the learned potential PET-OMat"}, "values": {"electron_mass_mₑ": 7.3, "electron_masses_by_direction_mₑ": {"in the ab plane": 5.5, "along c": 21}, "electron_density_of_states_mass_mₑ": 11, "effective_density_of_conduction_states_at_300_K_per_cm3": 9.2e+20, "conduction_bottom_at": "K", "distance_to_the_next_conduction_band_eV": 0.0, "hole_mass_mₑ": 2.2, "hole_masses_by_direction_mₑ": {"in the ab plane": 5.0, "along c": 1.0}, "hole_density_of_states_mass_mₑ": 4.7, "effective_density_of_valence_states_at_300_K_per_cm3": 2.5e+20, "valence_top_at": "near k = (0.1, 0, 0)", "distance_to_the_next_valence_band_eV": 0.04}, "ground_state": {"method": "r²SCAN+rVV10", "program": "dft", "energy_above_hull_meV_per_atom": 0, "magnetic_order": "none"}, "notes_on_the_results": {"on_the_method": {"known_error": "We have no test on bands as narrow as its electrons', whose masses depend strongly on the functional, and whose real carriers often hop as small polarons, while in our tests the holes' masses of nine semiconductors were 13% off HSE06's."}}, "run_times": {"this_property": ["r²SCAN+rVV10 single point with band energies, 5 runs (16 atoms, 32 k-points): from 14 s (bands at 28 k-points) to 39 s (bands at 320 k-points) on 16 vCPUs (Intel Xeon), summing to 2.3 min.", "r²SCAN+rVV10 single point with band energies (16 atoms, 32 k-points, bands at 2 k-points): 14 s on 4 vCPUs (Intel Xeon).", "BoltzTraP2, band interpolation and Boltzmann transport (16 atoms, 15 bands, 293 irreducible k-points): 7 s on 4 vCPUs (Intel Xeon).", "Together these used 38 vCPU-minutes."]}}